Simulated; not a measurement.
{"formula": "RbPbVBr6", "space_group": "C2", "property": "refractive index and optical absorption", "method": {"name": "r²SCAN+U+rVV10 by independent particles, moved to HSE06's gap, without excitons, local fields, phonons or spin–orbit coupling", "program": "dft", "known_error": "We have no test on magnets, and in our tests on 54 other crystals with direct gaps over 1.2 eV, it missed the refractive index measured below the gap by 3% on average."}, "notes": ["In a magnet one shift for all transitions is crude, and those within an ion's own shell, which colour many such crystals, are missing. If p, d or f levels of Pb form a band edge, spin–orbit coupling mixes them, which can brighten a weak or forbidden transition, though not one that parity forbids, and can shrink the spread between polarisations.", "HSE06 can hold up moments and open a false gap in a compound that is really a metal, as many with one d electron or a mixed valence are.", "The onsets share the error of HSE06's gap. In our tests on 44 magnetic insulators of 3d metals, HSE06 missed the measured gap, mostly an edge of absorption, by 0.7 eV on average, and was usually too wide.", "Coordinates of k are in the reciprocal axes of the conventional cell.", "The remaining notes are on the crystal's structure and ground state.", "The crystal's structure is within 0.1 Å of space group P312.", "In our tests on five chlorides and bromides, the gap in r²SCAN with a U was up to 1.5 eV too narrow.", "r²SCAN+U+rVV10 can choose the wrong magnetic order, or give one to a crystal that really has none.", "With a U, an order of the d orbitals can distort a crystal far more than it really does."], "caution": "The crystal's structure or ground state is in some doubt; see the notes after the results.", "values": {"refractive_index_at_long_wavelengths": 1.93, "electronic_permittivity": 3.71, "refractive_index_at_589_nm": 2.14, "refractive_index_at_589_nm_by_polarisation": {"nearly perpendicular to the ab plane": 1.93, "along b": 2.23, "at 4° from a": 2.24}, "birefringence_at_long_wavelengths": 0.106, "birefringence_at_589_nm": 0.315, "abbe_number": null, "onset_of_direct_absorption_at_1_per_μm_eV": 2.15, "onset_above_band_gap_eV": 0.02, "onset_of_direct_absorption_at_10_per_μm_eV": 2.29, "direct_absorption_at_589_nm_per_μm": 0, "efficiency_of_an_ideal_solar_cell_0.5_μm_thick_by_direct_absorption_percent": 17.1}, "structure": {"cell": {"a": 7.3, "b": 12.741, "c": 6.986, "beta": 90.02}, "sites": [["Rb", "2a", 0, 0, 0], ["Pb", "2b", 0, 0.6653, 0.5], ["V", "2b", 0, 0.333, 0.5], ["Br", "4c", 0.1288, 0.477, 0.7192], ["Br", "4c", 0.1489, 0.1955, 0.7178], ["Br", "4c", 0.2178, 0.8273, 0.7168]], "relaxed_in": "r²SCAN+U+rVV10 (U = 1 eV on V)", "starting_structure": "a calculated one from the Alexandria database"}, "ground_state": {"method": "r²SCAN+U+rVV10", "program": "dft", "energy_above_hull_meV_per_atom": 65, "magnetic_order": "ferromagnetic", "kind_of_order_is_decided_in_this_method": false}, "notes_on_the_results": {"notes": ["Every transition is moved up by 1.04 eV, which makes the least direct gap 2.15 eV, as in HSE06. That is also its band gap, to within 0.02 eV.", "The transition across r²SCAN+U+rVV10's least direct gap, at a point near k = (0.19, 0, 0.49), is weak: its Kane energy 2|p|²/m is 0.13 eV, as a mean over polarisations. No transition at that point up to 3.0 eV higher has a mean Kane energy of 1 eV.", "Some polarisation reaches 1 per μm at 2.15 eV, and at 3.05 eV all of them do, a spread of 0.89 eV. The first polarisation lies along b and the last along c, 90° apart. In between, the strongest absorption falls back to 0.84 per μm, at 2.57 eV.", "Up to 9 eV, the mean ε₂, smoothed by 0.1 eV, has 5 peaks, of which the lowest in energy and the most prominent are 0.96 at 2.3 eV, 1.1 at 3.9 eV, 2.7 at 5.0 eV and 7.7 at 6.3 eV.", "The mean index doesn't rise from 656 nm to 486, where it is 2.03 and 1.97, so it has no Abbe number.", "Sunlight (AM1.5G) offers 11.8 mA/cm² above the band gap of 2.14 eV, of which a film 500 nm thick on a mirror, with no reflection at its front, absorbs 10.1. With only the radiative loss of a perfect absorber with that gap, a film's efficiency would be 17.1%.", "The remaining notes are on the crystal's structure and ground state.", "The crystal's relaxation began in space group P312 with 9 atoms in the primitive cell, and didn't keep that symmetry.", "The magnetic order is undecided, since the lowest states are too close to rank with confidence.", "The gap depends on the order: in r²SCAN+U+rVV10 and on the same k-points, another state, with opposed spins and no net moment, has a gap that is 0.07 eV wider."]}, "run_times": {"this_property": ["HSE06 single point with band energies (9 atoms, 3×3×3 k-mesh, bands at 7 k-points, spin-polarised): 67 s on 16 vCPUs (Intel Xeon).", "r²SCAN+U+rVV10 single point with independent-particle optics (9 atoms, 120 k-points, 60-point k-mesh for the optics, 101 bands, k·p interpolation between the k-points, spin-polarised): 68 s on 16 vCPUs (Intel Xeon).", "r²SCAN+U+rVV10 single point with independent-particle optics (9 atoms, 120 k-points, 1 k-point for the optics, 21 empty bands, spin-polarised): 1.9 min on 16 vCPUs (Intel Xeon).", "Together these used 66 vCPU-minutes."]}}